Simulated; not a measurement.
{"formula": "Hf2RhIrAs2", "space_group": "Pm", "property": "Bader charges", "method": {"name": "r²SCAN, with Bader's analysis of the density", "program": "our DFT code", "known_error": "In our tests on over 100 crystals, our DFT code's and VASP's mean charges of an element differed by 0.01 e in the median, and by about 0.3 e at most, in perchlorates, where our DFT code's match a calculation with all the electrons."}, "notes": ["Sites are numbered by element in the order of the structure's list, and are given only where an element's atoms differ by 0.05 e or more.", "A Bader charge is not an oxidation state: in a salt it's usually smaller, and in an alloy it also counts how the atoms share the space.", "Our own script averages the atoms' charges, and gives any maximum of the density on a bond between two like atoms of a non-metal or metalloid to those atoms.", "The values leave out spin–orbit coupling.", "The remaining notes are on the crystal's structure and ground state.", "The ground state's band edges weren't searched for again with spin–orbit coupling, so its gap with that may be too wide. The ground state's two gaps alone don't show whether spin–orbit coupling has inverted the bands."], "caution": "The crystal's structure or ground state is in some doubt; see the notes after the results.", "structure": {"cell": {"a": 7.436, "b": 4.293, "c": 14.236, "beta": 100.03}, "sites": [["Hf", "1a", 0, 0, 0], ["Hf", "1a", 0.2478, 0, 0.7499], ["Hf", "1a", 0.4981, 0, 0.5008], ["Hf", "1a", 0.7495, 0, 0.2484], ["Hf", "1b", 0.0023, 0.5, 0.5011], ["Hf", "1b", 0.2491, 0.5, 0.2484], ["Hf", "1b", 0.5, 0.5, 0.0011], ["Hf", "1b", 0.7522, 0.5, 0.7512], ["Rh", "1a", 0.1869, 0, 0.5631], ["Rh", "1a", 0.6876, 0, 0.0611], ["Rh", "1a", 0.9374, 0, 0.8135], ["Rh", "1b", 0.1862, 0.5, 0.0614], ["Ir", "1a", 0.4377, 0, 0.3128], ["Ir", "1b", 0.438, 0.5, 0.8132], ["Ir", "1b", 0.6882, 0.5, 0.5628], ["Ir", "1b", 0.9372, 0.5, 0.3131], ["As", "1a", 0.125, 0, 0.3754], ["As", "1a", 0.3744, 0, 0.124], ["As", "1a", 0.6254, 0, 0.8753], ["As", "1a", 0.8756, 0, 0.6258], ["As", "1b", 0.1244, 0.5, 0.8752], ["As", "1b", 0.3746, 0.5, 0.6255], ["As", "1b", 0.6249, 0.5, 0.3752], ["As", "1b", 0.8745, 0.5, 0.1241]], "relaxed_in": "r²SCAN", "starting_structure": "a calculated one from the Open Quantum Materials Database"}, "values": {"mean_charges_e": {"Hf": 1.78, "Rh": -1.09, "Ir": -1.38, "As": -0.55}, "charges_of_unlike_sites_e": {"As1": -0.47, "As2": -0.64, "As3": -0.52, "As4": -0.55, "As5": -0.61, "As6": -0.56, "As7": -0.39, "As8": -0.63}, "mean_basin_volumes_Å3": {"Hf": 13.9, "Rh": 19.9, "Ir": 22.5, "As": 20.8}}, "ground_state": {"method": "r²SCAN", "program": "our DFT code", "energy_above_hull_meV_per_atom": 0, "magnetic_order": "none"}, "notes_on_the_results": {"notes": ["The remaining notes are on the crystal's structure and ground state.", "In r²SCAN, a gap as narrow as this crystal's is often half the real one, or less."]}, "run_times": {"this_property": ["Our DFT code, r²SCAN single point with Bader charges (24 atoms, 100 k-points): 1.7 min on 16 vCPUs (Intel Xeon)."]}}